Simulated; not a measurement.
{"formula": "Cs2K3TlF6", "space_group": "C2/m", "property": "relaxed structure and formation energy", "method": {"name": "r²SCAN", "program": "our DFT code", "known_error": "On oxides and halides in our tests, it missed measured formation enthalpies by 0.07 eV per atom and volumes by 1% on average. Its competing phases and elements may have used any of our builds. Put on one zero, their energies agreed within 0.13 meV per atom in nine of ten, but about one magnetic run in fifty ended in another state."}, "notes": ["A learned potential took the relaxation's first steps, and DFT finished it. No distortion of lower symmetry was looked for, except any that an order of spins or orbitals brings, so the crystal may be unstable against one.", "The values with spin–orbit coupling rest on a further run, with no atom moved. All the others leave it out. In our tests on six compounds, our DFT code and VASP differed by 0.01 eV per atom on average in the coupling's effect on the formation energy.", "The hull is built from a list of measured and predicted phases of these elements, in the same method. Most of those were relaxed by a learned potential and then loosely by DFT, which in a few left the potential's cell as it was.", "Without spin–orbit coupling, which lowers free atoms of Tl, Pb, Bi and Po, the cohesive energy is too high.", "A label such as K1 counts that element's sites, in the structure's order.", "The formation energy is relative to bcc Cs, bcc K, hcp Tl and F₂ molecules.", "Our list of phases has no other structure of this formula, so none was compared.", "Without spin–orbit coupling, the gap in r²SCAN of a halide of Tl or Pb is typically about 10% too narrow.", "With spin–orbit coupling a gap in r²SCAN is usually too narrow, so it needn't be nearer the real one than the gap without."], "structure": {"cell": {"a": 17.279, "b": 3.938, "c": 7.952, "beta": 103.54}, "sites": [["Cs", "4i", 0.3335, 0, 0.1704], ["K", "2a", 0, 0, 0], ["K", "4i", 0.3357, 0, 0.6655], ["Tl", "2c", 0, 0, 0.5], ["F", "4i", 0.1576, 0, 0.1017], ["F", "4i", 0.1675, 0, 0.5602], ["F", "4i", 0.4939, 0, 0.7529]], "relaxed_in": "r²SCAN", "before_relaxation": {"source": "a calculated one from the Alexandria database", "space_group": "C2/m", "cell": {"a": 17.593, "b": 4.009, "c": 8.092, "beta": 103.62}, "sites": [["Cs", "4i", 0.3336, 0, 0.1702], ["K", "2a", 0, 0, 0], ["K", "4i", 0.3364, 0, 0.6653], ["Tl", "2c", 0, 0, 0.5], ["F", "4i", 0.1582, 0, 0.0999], ["F", "4i", 0.167, 0, 0.5626], ["F", "4i", 0.4947, 0, 0.7522]]}}, "values": {"formation_energy_eV_per_atom": -2.701, "energy_above_hull_meV_per_atom": 31, "cohesive_energy_eV_per_atom": 3.64, "band_gap_eV": 4.6, "gap_is_direct": false, "least_direct_gap_eV": 4.61, "density_g_per_cm3": 4.43, "volume_Å3_per_atom": 21.92, "magnetic_order": "none", "formation_energy_with_spin_orbit_eV_per_atom": -2.686, "band_gap_with_spin_orbit_eV": 4.31, "least_direct_gap_with_spin_orbit_eV": 4.31, "dimensions_of_bonding": 3, "is_polar": false, "nearest_neighbours_Å": {"K–F": 2.65, "Tl–F": 2.82, "Cs–F": 2.9}, "neighbours": {"Cs": "6 F (1 at 2.90, 2 at 2.91 and 3 at 2.96 Å) [CsF₆ octahedron, angles 84 to 96°]", "K1": "6 F (2 at 2.65 and 4 at 2.77 Å) [KF₆ octahedron, angles 85 to 95°]", "K2": "6 F (3 at 2.66, 2 at 2.69 and 1 at 2.83 Å) [KF₆ octahedron, angles 85 to 96°]", "Tl": "6 F (2 at 2.82 and 4 at 2.83 Å) [TlF₆ octahedron, angles 85 to 95°]", "F1": "3 K (1 at 2.65 and 2 at 2.69 Å) and 3 Cs at 2.96 Å", "F2": "3 K (2 at 2.66 and 1 at 2.83 Å), 1 Tl at 2.82 Å and 2 Cs at 2.91 Å", "F3": "3 K (1 at 2.66 and 2 at 2.77 Å), 2 Tl at 2.83 Å and 1 Cs at 2.90 Å"}, "shortest_distances_of_other_pairs_Å": {"K–Tl": 3.93, "Cs–K": 3.93, "K–K": 3.93, "Cs–Tl": 3.94, "Cs–Cs": 3.94, "Tl–Tl": 3.94}, "lowest_mixture_of_other_formulas": [{"formula": "KF", "space_group": "Fm-3m", "share_of_atoms": 0.5, "formation_energy_eV_per_atom": -2.929, "structure_is_from": "the Materials Project"}, {"formula": "Cs3TlF4", "space_group": "R3m", "share_of_atoms": 0.444, "formation_energy_eV_per_atom": -2.619, "structure_is_by_analogy": true}, {"formula": "TlF", "space_group": "Pbcm", "share_of_atoms": 0.056, "formation_energy_eV_per_atom": -1.882, "structure_is_from": "the Materials Project"}], "energy_above_that_mixture_meV_per_atom": 31}, "notes_on_the_results": {"notes": ["Through its 6 F, Tl shares edges with 2 Tl. That count leaves out Cs and K.", "No moments survive from a start with parallel spins.", "The band gap is indirect, from the zone-boundary point k = (0.5, 0.5, −0.5) to the zone-boundary point k = (0.5, 0.5, 0). The least direct gap lies at the zone-boundary point k = (0.5, 0.5, −0.5). Here k is in the reciprocal axes of the conventional cell."]}, "run_times": {"relaxation_and_ground_state": ["The learned potential PET-MAD, first guess at the structure, which DFT may not use (12 atoms): 17 s on 4 vCPUs (AMD EPYC).", "Our DFT code, r²SCAN single point, 3 runs (12 atoms): from 8 s (24 k-points) to 24 s (160 k-points) on 4 vCPUs (Intel Xeon), summing to 49 s.", "Our DFT code, r²SCAN relaxation (12 atoms, 36 k-points, 4 steps): 20 s on 4 vCPUs (Intel Xeon).", "Our DFT code, r²SCAN single point with band energies (12 atoms, 36 k-points, bands at 90 k-points): 10 s on 16 vCPUs (Intel Xeon).", "Our DFT code, r²SCAN single point with band energies (12 atoms, 36 k-points, bands at 44 k-points): 17 s on 4 vCPUs (Intel Xeon).", "Our DFT code, r²SCAN+SOC single point with band energies, 2 runs (12 atoms, 24 k-points): 11 s (bands at 12 k-points) and 16 s (with a search for the band edges over many further k-points) on 16 vCPUs (Intel Xeon).", "Together these used 17 vCPU-minutes."]}}